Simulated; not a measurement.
{"formula": "BaZnSn", "space_group": "P6_3/mmc", "property": "orbital make-up of the electronic states", "method": {"name": "r²SCAN, with Löwdin's projections of the states", "program": "our DFT code", "known_error": "In our tests on 61 crystals, our DFT code and VASP agreed within 0.05 eV on a centre and 1 point on a share nine times in ten, but another choice of orbitals often changes a share by 10 to 60% of itself, and typically moves a centre by 0.1 eV, or by 0.3 for an early metal's d and 0.7 for a metal's p."}, "notes": ["Our DFT code projects the states on free atoms' orbitals, made orthogonal by Löwdin's method, and our own script averages over energy, so counts and shares are approximate.", "A shell's centre is the mean energy of the middle 80% of its filled states, over all its element's atoms, and its marks are the means around their 10% and 90% points. Its count includes its share of the bonds, so a formally empty shell has one too.", "In our tests against measurement (in arXiv:1505.05245 and arXiv:2007.11150), r²SCAN put the d states of Zn and Cd 1.6 to 3.2 eV too high.", "Energies are from the Fermi level, and states are counted down to −17 eV. A shell may have gaps between its marks, so its centre is a mean and needn't be a level. Weight in a distant band can pull a mark far out, and the centre too.", "Densities of states are of both spins, and are converged to about 5%, except beside narrow peaks and in dips. Those at the Fermi level are averaged over about 0.1 eV, so beside a steep edge they take in its tail.", "The rest of the states lies in shells that aren't named, such as most elements' outer s, or in no orbital, as between the atoms. Most metals' empty p shells aren't projected on, so their neighbours' counts and shares take in part of that weight.", "The empty d shell of Ba is projected on for the shares, and not for the counts.", "The d shell of Ba is wide enough to take in part of the neighbours' states, so its weight at the Fermi level can be too high.", "These states are calculated without spin–orbit coupling, which would split Ba 5p and Sn 5p.", "The remaining notes are on the crystal's structure and ground state.", "A crystal with this formula and space group has been made, but this one began from another, predicted structure, and needn't have the same arrangement of atoms."], "structure": {"cell": {"a": 4.671, "c": 20.128}, "sites": [["Ba", "2a", 0, 0, 0], ["Ba", "2b", 0, 0, 0.25], ["Zn", "4f", "1/3", "2/3", 0.1246], ["Sn", "4f", "1/3", "2/3", 0.6245]], "relaxed_in": "r²SCAN", "starting_structure": "a calculated one from the Alexandria database"}, "values": {"filled_shells": {"Ba 5p": {"electrons_per_atom": 6.0, "centre_eV": -13.99, "lower_mark_eV": -14.1, "upper_mark_eV": -13.9}, "Zn 3d": {"electrons_per_atom": 10.0, "centre_eV": -7.45, "lower_mark_eV": -7.7, "upper_mark_eV": -7.2}, "Sn 5s": {"electrons_per_atom": 1.7, "centre_eV": -7.17, "lower_mark_eV": -8.4, "upper_mark_eV": -3.6}, "Sn 5p": {"electrons_per_atom": 4.2, "centre_eV": -1.74, "lower_mark_eV": -4.8, "upper_mark_eV": -0.7}}, "states_at_the_fermi_level_per_eV_per_atom": 0.22, "mean_states_per_eV_per_atom_in_ranges_from_the_fermi_level": {"−1.5 to 0 eV": 0.61, "−0.3 to 0 eV": 0.15, "0 to 0.3 eV": 0.43, "0 to 1.5 eV": 0.43}, "shares_at_the_fermi_level_percent": {"Ba 5d": 50, "Sn 5p": 26, "Sn 5s": 1, "the rest": 23}, "states_at_the_fermi_level_per_eV_per_atom_of_its_element": {"Ba 5d": 0.33, "Zn 3d": 0.003, "Sn 5s": 0.004, "Sn 5p": 0.17}}, "ground_state": {"method": "r²SCAN", "program": "our DFT code", "energy_above_hull_meV_per_atom": 7, "magnetic_order": "none"}, "notes_on_the_results": {"notes": ["Within 1.5 eV of the Fermi level the density of states, per eV and atom and averaged over about 0.1 eV, is highest (1.33) at −0.85 eV. It stays above half of that from −1.28 to −0.63 eV. Within 1.5 eV of the Fermi level it is lowest (0.13) at −0.15 eV.", "The remaining notes are on the crystal's structure and ground state.", "The crystal lies 7 meV per atom above another structure of this formula, a measured one (COD 1527804) in space group P6_3/mmc too but with its atoms arranged differently."]}, "run_times": {"this_property": ["Our DFT code, r²SCAN single point with density of states, 2 runs (12 atoms, 243 k-points, 1,024-point k-mesh for the density of states): 20 to 29 s each on 16 vCPUs (AMD EPYC).", "Of these, the runs added for the analysis of the shells (methods run: r²SCAN) used 7.7 vCPU-minutes.", "Of these, the runs added for the analysis of the Fermi level (methods run: r²SCAN) used 5.3 vCPU-minutes.", "A calculation may also rest on runs that weren't added for it."]}}